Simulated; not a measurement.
{"formula": "Na2Zn2O3", "space_group": "P4_32_12", "property": "orbital make-up of the electronic states", "method": {"name": "r²SCAN, with Löwdin's projections of the states", "program": "our DFT code", "known_error": "In our tests on 61 crystals, our DFT code and VASP agreed within 0.05 eV on a centre and 1 point on a share nine times in ten, but another choice of orbitals often changes a share by 10 to 60% of itself, and typically moves a centre by 0.1 eV, or by 0.3 for an early metal's d and 0.7 for a metal's p."}, "notes": ["Our DFT code projects the states on free atoms' orbitals, made orthogonal by Löwdin's method, and our own script averages over energy, so counts and shares are approximate.", "A shell's centre is the mean energy of the middle 80% of its filled states, over all its element's atoms, and its marks are the means around their 10% and 90% points. Its count includes its share of the bonds, so a formally empty shell has one too.", "What a shell has below the lowest energy that is counted, as in the 2s bands of N, O and F, is left out, so its count can be short.", "In our tests against measurement (in arXiv:1505.05245 and arXiv:2007.11150), r²SCAN put the d states of Zn and Cd 1.6 to 3.2 eV too high.", "Energies are from the valence-band top, and states are counted down to −12 eV, or −17 for Zn 3d. A shell may have gaps between its marks, so its centre is a mean and needn't be a level. Weight in a distant band can pull a mark far out, and the centre too.", "The shares of the highest filled and the lowest empty state are means over any states that are degenerate with them. Those within 0.3 eV can differ, since a flatter band nearby can outweigh that state.", "The remaining notes are on the crystal's structure and ground state.", "The gap of an oxide of Zn, Cd, In or tetravalent Sn in r²SCAN is often half the real one."], "caution": "Some of these results are doubtful; see the notes after them.", "structure": {"cell": {"a": 6.16, "c": 9.347}, "sites": [["Na", "8b", 0.0332, 0.2442, 0.3544], ["Zn", "8b", 0.0438, 0.2453, 0.8858], ["O", "4a", 0.6769, 0.6769, 0], ["O", "8b", 0.0122, 0.7419, 0.594]], "relaxed_in": "r²SCAN", "starting_structure": "a calculated one from the Materials Project"}, "values": {"filled_shells": {"Zn 3d": {"electrons_per_atom": 9.9, "centre_eV": -4.73, "lower_mark_eV": -5.6, "upper_mark_eV": -2.4}, "O 2p": {"electrons_per_atom": 5.4, "centre_eV": -2.17, "lower_mark_eV": -5.4, "upper_mark_eV": -0.5}}, "shares_within_0.3_eV_of_the_valence_band_top_percent": {"O 2p": 80, "Zn 3d": 18, "the rest": 2}, "shares_within_0.3_eV_of_the_conduction_band_bottom_percent": {"O 2p": 10, "Zn 3d": 1, "the rest": 89}, "shares_of_the_highest_filled_state_percent": {"O 2p": 80, "Zn 3d": 18, "the rest": 1}, "shares_of_the_lowest_empty_state_percent": {"O 2p": 4, "Zn 3d": 1, "the rest": 95}}, "ground_state": {"method": "r²SCAN", "program": "our DFT code", "energy_above_hull_meV_per_atom": 0, "magnetic_order": "none"}, "notes_on_the_results": {"notes": ["The rest of the states lies in shells that aren't named, such as most elements' outer s, or in no orbital, as between the atoms. At the conduction-band bottom it is so large that the named shells are a poor description. Most metals' empty p shells aren't projected on, so their neighbours' counts and shares take in part of that weight."]}, "run_times": {"this_property": ["Our DFT code, r²SCAN single point with density of states (28 atoms, 48 k-points, 486-point k-mesh for the density of states): 59 s on 16 vCPUs (AMD EPYC)."]}}